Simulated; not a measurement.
{"formula": "WF5", "space_group": "C2/c", "property": "refractive index and optical absorption", "method": {"name": "r²SCAN+U+rVV10 by independent particles, moved to HSE06's gap, without excitons, local fields, phonons or spin–orbit coupling", "program": "dft", "known_error": "We have no test on magnets, and in our tests on 54 other crystals with direct gaps over 1.2 eV, it missed the refractive index measured below the gap by 3% on average."}, "notes": ["Those differ slightly, which adds to the error of any difference between the runs, and can by itself fail a check.", "In a magnet one shift for all transitions is crude, and those within an ion's own shell, which colour many such crystals, are missing. Local fields would lower the index and the absorption most for light polarised perpendicular to its chains. If p, d or f levels of W form a band edge, spin–orbit coupling mixes them, which can brighten a weak or forbidden transition, though not one that parity forbids, and can shrink the spread between polarisations.", "Spin–orbit coupling, which is left out, may change the gap and this spectrum.", "The onsets share the error of HSE06's gap. In our one test on a magnet of a 4d or 5d metal HSE06's gap was about 2 eV wider than the measured one, and in 44 magnetic insulators of 3d metals it missed by 0.7 eV on average.", "The remaining notes are on the crystal's structure and ground state.", "The magnetic orders were compared without spin–orbit coupling, which is strong on W, and can change which is lowest.", "r²SCAN+U+rVV10 can choose the wrong magnetic order, or give one to a crystal that really has none.", "A U can give moments to a compound with one d electron that really has none, as it does the metal SrVO₃, and VO₂, whose ions really pair."], "caution": "Some of these results are doubtful; see the notes after them.", "values": {"refractive_index_at_long_wavelengths": 1.7, "electronic_permittivity": 2.89, "refractive_index_at_589_nm": 1.73, "refractive_index_at_589_nm_by_polarisation": {"along c": 1.66, "along b": 1.73, "perpendicular to the bc plane": 1.8}, "birefringence_at_long_wavelengths": 0.112, "birefringence_at_589_nm": 0.139, "abbe_number": null, "onset_of_direct_absorption_at_1_per_μm_eV": 2.65, "onset_above_band_gap_eV": 1.0, "onset_of_direct_absorption_at_10_per_μm_eV": 5.53, "direct_absorption_at_589_nm_per_μm": 0.55, "efficiency_of_an_ideal_solar_cell_0.5_μm_thick_by_direct_absorption_percent": 8.1}, "structure": {"cell": {"a": 9.582, "b": 4.77, "c": 7.531, "beta": 113.71}, "sites": [["W", "4a", 0, 0, 0], ["F", "4e", 0, 0.1538, 0.25], ["F", "8f", 0.0956, 0.3183, 0.9558], ["F", "8f", 0.1934, 0.1394, 0.6391]], "relaxed_in": "r²SCAN+U+rVV10 (U = 3 eV on W)", "starting_structure": "a calculated one from the Materials Project"}, "ground_state": {"method": "r²SCAN+U+rVV10", "program": "dft", "energy_above_hull_meV_per_atom": 56, "magnetic_order": "ferromagnetic", "kind_of_order_is_decided_in_this_method": false}, "notes_on_the_results": {"notes": ["Every transition is moved down by 0.08 eV, which makes the least direct gap 1.72 eV, as in HSE06. The band gap in HSE06 is 1.65 eV, and without phonons nothing is absorbed between the two.", "The transition across r²SCAN+U+rVV10's least direct gap, at Γ, is forbidden or nearly so: its Kane energy 2|p|²/m is under 0.01 eV. No transition at that point up to 3.0 eV higher has a mean Kane energy of 1 eV.", "Direct absorption that is under 1 per μm, but can still matter in a thick piece, begins at the least direct gap of 1.72 eV.", "Some polarisation reaches 1 per μm at 1.86 eV, but from 2.79 to 3.94 eV none does, and only at 5.13 eV do they all. The first polarisation lies at 9° from c and the last nearly perpendicular to the bc plane, 75° apart. In between, the strongest absorption falls back to 0.00 per μm, at 3.30 eV.", "Up to 9 eV, the mean ε₂, smoothed by 0.1 eV, has peaks of 4.1 at 6.3 eV and 4.1 at 6.9 eV.", "Light of 589 nm lies above the direct gap, so the index there is the real part of a complex one, which we haven't tested and which can change fast with the wavelength. The mean index rises by 0.0148 from 656 to 486 nm, for an Abbe number of 49.3, which doesn't count, since the crystal absorbs at or near those wavelengths.", "Sunlight (AM1.5G) offers 24.1 mA/cm² above the band gap of 1.65 eV, of which a film 500 nm thick on a mirror, with no reflection at its front, absorbs 6.7 by direct transitions. With only the radiative loss of a perfect absorber with that gap, a film's efficiency would be 8.1%.", "A weaker band lies below the main absorption, and the onset at 1 per μm may be either's.", "The remaining notes are on the crystal's structure and ground state.", "The crystal's relaxation moved far from the starting structure.", "Another structure of this formula, one built by analogy with a form of MoF₅, in space group C2/m, lies 53 meV per atom below the crystal.", "The magnetic order is undecided, since the lowest states are too close to rank with confidence.", "The gap depends on the order: in r²SCAN+U+rVV10 and on the same k-points, another state, with opposed spins and no net moment, has a gap that is 0.06 eV wider.", "The gap in r²SCAN+U+rVV10 may be too narrow, but a U on Mo or W can also open a gap in a crystal that is really a metal."]}, "run_times": {"this_property": ["HSE06 single point with band energies (12 atoms, 60 k-points, bands at 5 k-points, spin-polarised): 50 s on 16 vCPUs (Intel Xeon).", "PBEsol+U single point, 2 runs (12 atoms, 18 k-points, spin-polarised): 6 to 7 s each on 4 vCPUs.", "PBEsol+U search for the lowest filling of the orbitals (12 atoms, 18 k-points, spin-polarised, light settings): 58 s on 4 vCPUs (AMD EPYC).", "HSE06 single point with band energies (12 atoms, 60 k-points, bands at 5 k-points, spin-polarised): 2.8 min on 16 vCPUs (AMD EPYC).", "r²SCAN+U+rVV10 single point with independent-particle optics (12 atoms, 240 k-points, 96 bands, k·p interpolation between the k-points, spin-polarised): 30 s on 16 vCPUs (AMD EPYC).", "r²SCAN+U+rVV10 single point with independent-particle optics (12 atoms, 240 k-points, 1 k-point for the optics, 28 empty bands, spin-polarised): 31 s on 16 vCPUs (AMD EPYC).", "Together these used 80 vCPU-minutes."]}}